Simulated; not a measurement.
{"formula": "Rh5PdZn6", "space_group": "Cmmm", "property": "relaxed structure and formation energy", "method": {"name": "r²SCAN", "program": "dft", "known_error": "On alloys and other crystals with few anions or none in our tests, it missed measured formation enthalpies by 0.05 eV per atom and volumes by 1.5% on average. Its competing phases and elements may have used any of our builds. Put on one zero, their energies agreed within 0.13 meV per atom in nine of ten, but about one magnetic run in fifty ended in another state."}, "notes": ["A learned potential took the relaxation's first steps, and DFT finished it. No distortion of lower symmetry was looked for, except any that an order of spins or orbitals brings, so the crystal may be unstable against one.", "The hull is built from a list of measured and predicted phases of these elements, in the same method. Most of those were relaxed by a learned potential and then loosely by DFT, which in a few left the potential's cell as it was.", "In our tests the cohesive energies of 22 transition metals missed by 0.4 eV per atom on average, and a compound carries its elements' errors in proportion.", "The states at the Fermi level are averaged over about 0.1 eV.", "A label such as Rh1 counts that element's sites, in the structure's order.", "The formation energy is relative to fcc Rh, fcc Pd (ferromagnetic in r²SCAN, unlike the real metal; the moments lower that metal by about 10 meV per Pd atom) and hcp Zn."], "structure": {"cell": {"a": 4.227, "b": 12.68, "c": 5.991}, "sites": [["Rh", "2a", 0, 0, 0], ["Rh", "4i", 0, 0.334, 0], ["Rh", "4j", 0, 0.3339, 0.5], ["Pd", "2d", 0, 0, 0.5], ["Zn", "4l", 0, 0.5, 0.2471], ["Zn", "8n", 0, 0.168, 0.2481]], "relaxed_in": "r²SCAN", "before_relaxation": {"source": "a calculated one from the Alexandria database", "space_group": "Cmmm", "cell": {"a": 4.275, "b": 12.827, "c": 6.076}, "sites": [["Rh", "2a", 0, 0, 0], ["Rh", "4i", 0, 0.3341, 0], ["Rh", "4j", 0, 0.3339, 0.5], ["Pd", "2d", 0, 0, 0.5], ["Zn", "4l", 0, 0.5, 0.2476], ["Zn", "8n", 0, 0.168, 0.2484]]}}, "values": {"formation_energy_eV_per_atom": -0.477, "energy_above_hull_meV_per_atom": 2, "cohesive_energy_eV_per_atom": 3.82, "band_gap_eV": 0.0, "states_at_fermi_level_per_eV_per_atom": 0.43, "unenhanced_sommerfeld_coefficient_mJ_per_K2_per_mol_of_atoms": 1.01, "density_g_per_cm3": 10.48, "volume_Å3_per_atom": 13.38, "magnetic_order": "none", "dimensions_of_bonding": 3, "is_polar": false, "nearest_neighbours_Å": {"Rh–Zn": 2.57, "Pd–Zn": 2.6}, "neighbours": {"Rh1": "8 Zn (4 at 2.58 and 4 at 2.60 Å), 4 Rh at 2.98 Å and 2 Pd at 3.00 Å", "Rh2": "8 Zn (2 at 2.57 and 6 at 2.58 Å) and 6 Rh (2 at 2.98 and 4 at 3.00 Å)", "Rh3": "8 Zn (4 at 2.59 and 4 at 2.60 Å), 2 Pd at 2.98 Å and 4 Rh at 3.00 Å", "Pd": "8 Zn (4 at 2.60 and 4 at 2.61 Å) and 6 Rh (4 at 2.98 and 2 at 3.00 Å)", "Zn1": "6 Rh (2 at 2.57, 2 at 2.58 and 2 at 2.59 Å), 2 Pd at 2.60 Å and 6 Zn (1 at 2.96, 4 at 3.00 and 1 at 3.03 Å)", "Zn2": "7 Rh (3 at 2.58, 1 at 2.59 and 3 at 2.60 Å), 1 Pd at 2.61 Å and 6 Zn at 2.96 to 3.02 Å"}, "lowest_mixture_of_other_formulas": [{"formula": "Rh3PdZn4", "space_group": "I4/mmm", "share_of_atoms": 0.667, "formation_energy_eV_per_atom": -0.501, "structure_is_by_analogy": true}, {"formula": "RhZn", "space_group": "Pm-3m", "share_of_atoms": 0.333, "formation_energy_eV_per_atom": -0.436, "structure_is_from": "the Materials Project"}], "energy_above_that_mixture_meV_per_atom": 2}, "notes_on_the_results": {"notes": ["Another structure of this formula, one built by analogy with a form of Rh₅AuZn₆, in space group Immm, lies 1 meV per atom below the crystal, which counts as a tie, and has nearly the same volume.", "No lower state came from starting with parallel or opposed spins."]}, "run_times": {"relaxation_and_ground_state": ["The learned potential PET-MAD, first guess at the structure, which DFT may not use (12 atoms): 11 s on 4 vCPUs (AMD EPYC).", "r²SCAN single point, 11 runs (12 atoms): from 15 s (192 k-points, spin-polarised, light settings) to 30 s (540 k-points) on 4 vCPUs, summing to 4.1 min.", "r²SCAN relaxation (12 atoms, 216 k-points, 4 steps): 9 s on 16 vCPUs (AMD EPYC).", "r²SCAN single point with band energies (12 atoms, 270 k-points, bands at 244 k-points): 19 s on 16 vCPUs (AMD EPYC).", "Together these used 25 vCPU-minutes."]}}